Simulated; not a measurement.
{"formula": "La3Rh7Sn2", "space_group": "R-3m", "property": "plasma frequency and Fermi velocity", "method": {"name": "r²SCAN", "program": "The DFT code and BoltzTraP2 26.3.1", "known_error": "In our tests on 28 metals, its plasma frequencies missed the measured ones by 13% in the median and were mostly too high, most of all in the magnets Fe and FeSn, at 1.7 and 2.6 times the measured."}, "notes": ["BoltzTraP2 interpolated the bands from 132 irreducible k-points. The sums over the Fermi surface are at 300 K, without spin–orbit coupling. The plasma frequency is Drude's, unscreened. All electrons are taken to have one mean free path λ, which isn't calculated. Correlations that make electrons heavier are left out."], "structure": {"cell": {"a": 5.661, "c": 25.157}, "sites": [["La", "3a", 0, 0, 0], ["La", "6c", 0, 0, 0.1396], ["Rh", "3b", 0, 0, 0.5], ["Rh", "18h", 0.1654, 0.8346, 0.4166], ["Sn", "6c", 0, 0, 0.3332]], "relaxed_in": "r²SCAN", "starting_structure": "a calculated one from the Alexandria database"}, "values": {"plasma_frequency_eV": 2.49, "rms_fermi_velocity_1e5_m_per_s": 2.06, "resistivity_times_mean_free_path_1e-16_ohm_m2": 18.5, "lowest_plasma_frequency_eV": 2.33, "highest_plasma_frequency_eV": 2.8, "resistivity_times_mean_free_path_along_best_axis_1e-16_ohm_m2": 14.7, "resistivity_times_mean_free_path_along_worst_axis_1e-16_ohm_m2": 21.2}, "ground_state": {"method": "r²SCAN", "program": "dft", "energy_above_hull_meV_per_atom": 85, "magnetic_order": "none"}, "notes_on_the_results": {"notes": ["The plasma frequency is 2.33 eV in the ab plane and 2.80 along c, with a root mean square of 2.49. On their own k-mesh, these sums have 1.09 states per eV and atom at the Fermi level.", "The resistivity times λ is 21.2 × 10⁻¹⁶ Ω m² in the ab plane and 14.7 along c, with a harmonic mean of 18.5."]}, "run_times": {"this_property": ["r²SCAN single point with band energies (12 atoms, 196 k-points, bands at 40 k-points): 23 s on 4 vCPUs (AMD EPYC).", "r²SCAN single point with band energies, 2 runs (12 atoms, 196 k-points): 17 s (bands at 132 k-points) and 27 s (bands at 320 k-points) on 16 vCPUs (AMD EPYC).", "BoltzTraP2, band interpolation and Boltzmann transport, 2 runs (12 atoms, 6 bands): 4 s (40 irreducible k-points) and 4 s (132 irreducible k-points) on 4 vCPUs (AMD EPYC).", "Together these used 14 vCPU-minutes."]}}